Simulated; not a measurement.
{"formula": "CuRuF6", "space_group": "P-1", "property": "band gap and magnetic moments under pressure", "method": {"name": "r²SCAN, from cells of slightly less and more volume with the shape and atoms relaxed, at 0 K", "program": "dft", "known_error": "In our tests of r²SCAN on nine mostly stiff crystals without moments, the gap's dE/d ln V was on average 1.0 eV from the measured one and its dE/dP 7 meV per GPa, though a soft crystal's error per GPa can be many times that, and those tests say nothing of a magnet's slopes."}, "notes": ["The remaining notes are on the crystal's structure and ground state.", "r²SCAN can choose the wrong magnetic order, or give one to a crystal that really has none."], "caution": "Some of these results are doubtful; see the notes after them.", "structure": {"cell": {"a": 4.903, "b": 4.966, "c": 5.288, "alpha": 115.78, "beta": 90.05, "gamma": 117.91}, "sites": [["Cu", "1a", 0, 0, 0], ["Ru", "1f", 0.5, 0, 0.5], ["F", "2i", 0.1113, 0.8703, 0.26], ["F", "2i", 0.26, 0.8642, 0.7605], ["F", "2i", 0.4121, 0.5429, 0.2666]], "relaxed_in": "r²SCAN", "starting_structure": "a calculated one from the Open Quantum Materials Database"}, "values": {"gap_slope_with_pressure_meV_per_GPa": -27.3, "gap_slope_with_log_volume_eV": 0.78, "least_direct_gap_slope_with_log_volume_eV": 0.47, "log_moment_slope_with_log_volume": 0.02, "hydrostatic_bulk_modulus_GPa": 28.7}, "ground_state": {"method": "r²SCAN", "program": "dft", "energy_above_hull_meV_per_atom": 0, "band_gap_eV": 0.26, "magnetic_order": "ferromagnetic"}, "notes_on_the_results": {"notes": ["With 1% less and more volume (steps of 0.01 in ln V), and the shape and atoms relaxed, in the same magnetic order, the pressure changes by +0.30 and −0.27 GPa, which is a bulk modulus of 28.7 GPa. Each 1% of volume changes a by 0.40%, b by 0.56% and c by 0.10%, and the angles too.", "The r²SCAN gap changes by −8 meV when squeezed and by +8 meV when stretched, so dE/d ln V is 0.78 eV and dE/dP is −27.3 meV per GPa.", "The least direct gap changes by −5 meV when squeezed and by +5 meV when stretched, so its dE/d ln V is 0.47 eV and its dE/dP is −16.5 meV per GPa.", "The integral of the spin density's size, which is 0.39 μB per atom, changes by −0.02% when squeezed and by +0.02% when stretched, so d ln m/d ln V is 0.02. The net moment doesn't change.", "A slope of under 1 eV in the volume is within the method's error, so even its sign is unsure.", "The remaining notes are on the crystal's structure and ground state.", "The crystal's relaxation began in space group R-3 with 8 atoms in the primitive cell, and didn't keep that symmetry.", "The gap depends on the magnetic order: on the k-points of the final runs in r²SCAN, an order with opposed spins at +3.1 meV per Cu or Ru atom has a gap about 0.4 eV wider than the given order's.", "Without a U, the gap in r²SCAN of a compound with moments on an open d shell can be several times too narrow.", "The ground state leaves out spin–orbit coupling, which is strong on Ru, and can change or remove the moments, and with them the order and any gap."]}, "run_times": {"this_property": ["r²SCAN relaxation in a fixed cell, 11 runs (16 atoms, 200 k-points, spin-polarised): from 27 s (2 steps) to 81 s (5 steps) on 16 vCPUs (AMD EPYC), summing to 9.2 min.", "r²SCAN single point, 3 runs (8 atoms, 432 k-points, spin-polarised): 14 to 18 s each on 16 vCPUs (AMD EPYC), summing to 47 s.", "r²SCAN single point with band energies, 3 runs (8 atoms, 432 k-points, bands at 659 k-points, spin-polarised): 21 to 25 s each on 16 vCPUs (AMD EPYC), summing to 69 s.", "Together these used 3.0 vCPU-hours."]}}